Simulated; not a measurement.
{"formula": "PbMg2Cl6", "space_group": "P-31m", "property": "band gap", "method": {"name": "HSE06, without phonons or spin–orbit coupling, but for the values that name the coupling", "program": "dft", "known_error": "In our tests on ten halides of Tl or Pb, HSE06 without spin–orbit coupling missed the measured gap by 0.3 eV on average, either way."}, "notes": ["HSE06's band edges were sought on its k-mesh, at points where the ground state's bands lie at or near their edges, and where its own levels pointed to a narrower gap. So a place that symmetry doesn't fix is usually taken from those bands, and is only rough.", "The change that spin–orbit coupling makes to the gap is from HSE06 made self-consistent with it.", "In our tests on five halides of Tl or Pb, HSE06's gap with the coupling was 0.4 to 1.0 eV narrower than the measured one.", "Coordinates of k are in the reciprocal axes of the conventional cell."], "values": {"band_gap_eV": 5.26, "gap_type": "indirect", "valence_top_at": "A", "conduction_bottom_at": "near k = (0.29, 0.24, 0.29)", "least_direct_gap_eV": 5.31, "least_direct_gap_at": "near k = (0.33, 0.32, 0.18)", "band_gap_with_spin_orbit_eV": 4.24, "gap_type_with_spin_orbit": "direct, or nearly so", "least_direct_gap_with_spin_orbit_eV": 4.24}, "structure": {"cell": {"a": 6.466, "c": 6.155}, "sites": [["Pb", "1a", 0, 0, 0], ["Mg", "2d", "1/3", "2/3", 0.5], ["Cl", "6k", 0.3659, 0, 0.2706]], "relaxed_in": "r²SCAN+rVV10", "starting_structure": "a calculated one from the Alexandria database"}, "ground_state": {"method": "r²SCAN+rVV10", "program": "dft", "energy_above_hull_meV_per_atom": 23, "band_gap_eV": 4.69, "band_gap_with_spin_orbit_eV": 3.66, "magnetic_order": "none"}, "run_times": {"this_property": ["HSE06 single point with band energies, 2 runs (9 atoms, 3×3×3 k-mesh): 7 s (bands at 6 k-points) and 15 s (bands at 3 k-points) on 16 vCPUs.", "HSE06+SOC single point with band energies (9 atoms, 3×3×3 k-mesh, bands at 3 k-points): 1.8 min on 16 vCPUs (Intel Xeon).", "Together these used 35 vCPU-minutes."]}}